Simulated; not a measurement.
{"formula": "KCu3P3O8F6", "space_group": "C2/c", "property": "band gap", "method": {"name": "HSE06, without phonons or spin–orbit coupling", "program": "dft", "known_error": "In our tests on nine magnetic oxides of copper, HSE06's gap was always wider than the measured one, by 1.4 eV on average."}, "notes": ["Excitations within a partly filled d shell can absorb light far below this gap.", "The remaining notes are on the crystal's structure and ground state.", "r²SCAN can choose the wrong magnetic order, or give one to a crystal that really has none."], "caution": "The crystal's structure or ground state is in some doubt; see the notes after the results.", "values": {"band_gap_eV": 4.27, "gap_type": "direct", "valence_top_at": "Γ", "conduction_bottom_at": "Γ", "least_direct_gap_eV": 4.27, "sizes_of_the_largest_moments_within_atomic_spheres_μB": {"Cu": 0.82}}, "structure": {"cell": {"a": 18.95, "b": 7.672, "c": 7.739, "beta": 102.45}, "sites": [["K", "4e", 0, 0.1753, 0.25], ["Cu", "4c", 0.25, 0.25, 0], ["Cu", "8f", 0.1638, 0.4714, 0.3167], ["P", "4e", 0, 0.6264, 0.25], ["P", "8f", 0.1733, 0.1766, 0.5914], ["O", "8f", 0.0611, 0.4727, 0.7082], ["O", "8f", 0.1318, 0.2691, 0.4288], ["O", "8f", 0.1947, 0.2945, 0.7533], ["O", "8f", 0.2336, 0.06, 0.5634], ["F", "8f", 0.0269, 0.2391, 0.9007], ["F", "8f", 0.1137, 0.0505, 0.6378], ["F", "8f", 0.171, 0.3472, 0.0727]], "relaxed_in": "r²SCAN", "starting_structure": "a calculated one from the Materials Project"}, "ground_state": {"method": "r²SCAN", "program": "dft", "energy_above_hull_meV_per_atom": 22, "band_gap_eV": 1.05, "magnetic_order": "ferromagnetic", "kind_of_order_is_decided_in_this_method": false}, "notes_on_the_results": {"notes": ["Both edges belong to the minority spin.", "The remaining notes are on the crystal's structure and ground state.", "The magnetic order is undecided, since the lowest states are too close to rank with confidence."]}, "run_times": {"this_property": ["HSE06 single point with band energies (42 atoms, 15 k-points, bands at 5 k-points, spin-polarised): 77 s on 32 vCPUs (AMD EPYC)."]}}